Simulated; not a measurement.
{"formula": "Ca3Pt4Al4", "space_group": "I-43m", "property": "relaxed structure and formation energy", "method": {"name": "r²SCAN", "program": "our DFT code", "known_error": "On alloys and other crystals with few anions or none in our tests, it missed measured formation enthalpies by 0.05 eV per atom and volumes by 1.5% on average. Its competing phases and elements may have used any of our builds. Put on one zero, their energies agreed within 0.13 meV per atom in nine of ten, but about one magnetic run in fifty ended in another state."}, "notes": ["A learned potential took the relaxation's first steps, and DFT finished it. No distortion of lower symmetry was looked for, except any that an order of spins or orbitals brings, so the crystal may be unstable against one.", "The values with spin–orbit coupling rest on a further run, with no atom moved. All the others leave it out. In our tests on six compounds, our DFT code and VASP differed by 0.01 eV per atom on average in the coupling's effect on the formation energy.", "The hull is built from a list of measured and predicted phases of these elements, in the same method. Most of those were relaxed by a learned potential and then loosely by DFT, which in a few left the potential's cell as it was.", "In our tests the cohesive energies of 22 transition metals missed by 0.4 eV per atom on average, and a compound carries its elements' errors in proportion.", "The states at the Fermi level are averaged over about 0.1 eV.", "The formation energy is relative to fcc Ca, fcc Pt and fcc Al."], "values": {"formation_energy_eV_per_atom": -0.998, "energy_above_hull_meV_per_atom": 70, "cohesive_energy_eV_per_atom": 4.94, "band_gap_eV": 0.0, "states_at_fermi_level_per_eV_per_atom": 0.46, "unenhanced_sommerfeld_coefficient_mJ_per_K2_per_mol_of_atoms": 1.07, "density_g_per_cm3": 7.33, "volume_Å3_per_atom": 20.77, "magnetic_order": "none", "formation_energy_with_spin_orbit_eV_per_atom": -0.979, "band_gap_with_spin_orbit_eV": 0.0, "states_at_fermi_level_with_spin_orbit_per_eV_per_atom": 0.37, "dimensions_of_bonding": 3, "is_polar": false, "nearest_neighbours_Å": {"Pt–Al": 2.43, "Ca–Pt": 3.15}, "neighbours": {"Ca": "8 Pt (4 at 3.15 and 4 at 3.72 Å), 4 Al at 3.18 Å and 4 Ca at 3.85 Å", "Pt": "4 Al (1 at 2.43 and 3 at 2.51 Å) and 6 Ca (3 at 3.15 and 3 at 3.72 Å)", "Al": "4 Pt (1 at 2.43 and 3 at 2.51 Å), 3 Al at 2.89 Å and 3 Ca at 3.18 Å"}, "lowest_mixture_of_other_formulas": [{"formula": "CaPtAl", "space_group": "Pnma", "share_of_atoms": 0.545, "formation_energy_eV_per_atom": -1.034, "structure_is_from": "the Materials Project"}, {"formula": "CaPt2Al2", "space_group": "I4/mmm", "share_of_atoms": 0.455, "formation_energy_eV_per_atom": -1.108, "structure_is_from": "OQMD"}], "energy_above_that_mixture_meV_per_atom": 70}, "structure": {"cell": {"a": 7.702}, "sites": [["Ca", "6b", 0, 0.5, 0.5], ["Pt", "8c", 0.1848, 0.1848, 0.1848], ["Al", "8c", 0.3673, 0.3673, 0.3673]], "relaxed_in": "r²SCAN", "before_relaxation": {"source": "a calculated one from the Alexandria database", "space_group": "I-43m", "cell": {"a": 7.755}, "sites": [["Ca", "6b", 0, 0.5, 0.5], ["Pt", "8c", 0.1833, 0.1833, 0.1833], ["Al", "8c", 0.3654, 0.3654, 0.3654]]}}, "notes_on_the_results": {"notes": ["Another structure of this formula, one built by analogy with a form of Ba₃Pt₄Al₄, in space group Cmcm, lies 6 meV per atom below the crystal. That structure has a formation energy of −1.004 eV per atom and 20.4 Å³ per atom, and is listed with 22 atoms in its primitive cell. On its own mesh of k-points, that structure's gap is zero in r²SCAN.", "No lower state came from starting with parallel spins."]}, "run_times": {"relaxation_and_ground_state": ["The learned potential PET-MAD, first guess at the structure, which DFT may not use (11 atoms): 16 s on 4 vCPUs (AMD EPYC).", "Our DFT code, r²SCAN single point, 5 runs (11 atoms): from 9 s (6×6×6 k-mesh, light settings) to 17 s (8×8×8 k-mesh) on 4 vCPUs (AMD EPYC), summing to 69 s.", "Our DFT code, r²SCAN relaxation (11 atoms, 6×6×6 k-mesh, 5 steps): 20 s on 4 vCPUs (AMD EPYC).", "Our DFT code, r²SCAN single point with band energies (11 atoms, 6×6×6 k-mesh, bands at 50 k-points): 27 s on 4 vCPUs (AMD EPYC).", "Our DFT code, r²SCAN single point with density of states (11 atoms, 5×5×5 k-mesh, 10×10×10 k-mesh for the density of states): 20 s on 4 vCPUs (AMD EPYC).", "Our DFT code, r²SCAN+SOC single point with density of states (11 atoms, 5×5×5 k-mesh, 10×10×10 k-mesh for the density of states): 22 s on 16 vCPUs (AMD EPYC).", "Together these used 16 vCPU-minutes."]}}